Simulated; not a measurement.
{"formula": "Rb8SnO6", "space_group": "P6_3cm", "property": "Mössbauer parameters", "of": {"nucleus": "119Sn"}, "method": {"name": "r²SCAN+rVV10", "program": "dft", "known_error": "In our tests its isomer shifts missed 27 measured ones by 0.12 mm/s on average, and its splittings were typically a quarter off, and too large for tin(II)."}, "notes": ["The parameters are for atoms at rest. Velocities are for the γ ray of 23.87 keV. The splitting has the sign of eQVzz, for the excited level's tabulated quadrupole moment Q of −132 mb (Stone, IAEA, INDC(NDS)-0833, 2021).", "The isomer shift is against CaSnO₃ or SnO₂, from the density at the nucleus by a straight line that is fitted to the measured shifts of 27 sites. How well it ranks similar crystals hasn't been tested.", "Spin–orbit coupling is left out, which can move the gradients at and beside Sn. In our tests it moved some heavy elements' by next to nothing, and Bi's in Bi₂Se₃ by over half.", "The remaining notes are on the crystal's structure and ground state.", "The gap of an oxide of Zn, Cd, In or tetravalent Sn in r²SCAN+rVV10 is often half the real one."], "structure": {"cell": {"a": 7.297, "c": 15.43}, "sites": [["Rb", "4b", "1/3", "2/3", 0], ["Rb", "6c", 0.2766, 0, 0.1419], ["Rb", "6c", 0.4114, 0, 0.7958], ["Sn", "2a", 0, 0, 0.4188], ["O", "2a", 0, 0, 0.2888], ["O", "4b", "1/3", "2/3", 0.1851], ["O", "6c", 0.256, 0, 0.9602]], "relaxed_in": "r²SCAN+rVV10", "starting_structure": "a calculated one from the Materials Project"}, "values": {"sites": {"Sn": {"isomer_shift_mm_per_s": 0.62, "quadrupole_splitting_mm_per_s": -0.22, "Vzz_1e21_V_per_m2": 2.69, "asymmetry": 0, "Vzz_axis": "along c (towards a neighbouring O)"}}}, "ground_state": {"method": "r²SCAN+rVV10", "program": "dft", "energy_above_hull_meV_per_atom": 24, "magnetic_order": "none"}, "notes_on_the_results": {"notes": ["By Löwdin's projections, Sn's valence shell holds 0.92 s and 1.66 p electrons, of which the p orbital along the axis of Vzz holds 0.55 electrons, and the two across it 0.56 each on average. These counts move charge from anions to cations, so they compare only between sites with like neighbours, and to about 0.03 electron. In our tests an imbalance of under 0.2 electron followed the gradient poorly. In a few test crystals an s electron was worth about +3.6 mm/s of shift, and a p electron −0.4."]}, "run_times": {"this_property": ["r²SCAN+rVV10 single point with electric field gradients (30 atoms, 75 k-points): 14 s on 16 vCPUs (AMD EPYC).", "r²SCAN+rVV10 single point (30 atoms, 75 k-points): 29 s on 16 vCPUs (Intel Xeon).", "Together these used 11 vCPU-minutes."]}}